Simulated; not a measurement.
{"material": "amorphous As₃₁Se₅₈Te₁₁", "nominal_atomic_percent": {"As": 31.0, "Se": 58.0, "Te": 11.0}, "how_its_cells_were_made": "A learned potential (a NEP) cooled 6 melts of about 100 atoms (starting temperature 1200 K) at 0.7 K/ps, under 0.3 GPa, and another, PET-MAD, annealed them. VASP, in r²SCAN+rVV10 without spin, then relaxed each glass's atoms and volume at 0 K. The melts were cooled under a load, which was chosen to bring six trial glasses near their measured densities. So fast a quench leaves more disorder than a real glass has, and the composition may really crystallise or unmix.", "cell": "Number 2 of 6. One cell's values scatter about the glass's.", "atoms_in_the_cell": {"As": 32, "Se": 59, "Te": 11}, "structure": {"method": "A learned potential's quench, last relaxed in r²SCAN+rVV10 by our DFT code.", "cubic_cell_side_angstrom": 14.533, "positions_angstrom": {"As": [[8.65, 6.65, 4.8], [8.36, 7.17, 14.13], [4.38, 2.22, 0.36], [10.12, 9.29, 6.28], [0.93, 2.05, 2.0], [6.47, 9.77, 4.58], [5.45, 2.49, 4.18], [12.46, 13.89, 1.31], [8.89, 13.64, 14.31], [3.33, 10.85, 13.72], [11.78, 2.77, 2.86], [1.87, 2.93, 9.46], [12.94, 13.31, 11.36], [3.56, 5.68, 6.24], [2.92, 11.35, 7.31], [1.6, 14.1, 8.63], [4.9, 7.91, 3.97], [1.17, 6.75, 13.58], [2.9, 5.22, 1.78], [7.89, 6.15, 10.66], [1.4, 13.08, 1.18], [7.73, 0.16, 5.26], [7.86, 10.42, 1.16], [5.46, 9.35, 11.11], [11.18, 6.79, 10.73], [12.52, 11.06, 8.73], [11.66, 1.92, 9.91], [3.62, 6.12, 11.57], [8.03, 1.52, 1.82], [14.03, 3.02, 12.12], [14.36, 4.79, 6.27], [13.6, 8.07, 6.3]], "Se": [[8.51, 14.02, 3.06], [5.36, 4.12, 9.75], [14.34, 14.41, 14.42], [0.85, 12.62, 6.88], [6.38, 5.99, 4.25], [1.35, 1.67, 7.46], [12.96, 14.51, 9.23], [9.85, 4.76, 10.82], [13.7, 1.45, 3.54], [6.84, 5.79, 12.83], [7.44, 11.78, 13.75], [5.77, 0.65, 1.51], [11.06, 12.53, 14.25], [11.93, 1.72, 12.3], [12.57, 4.66, 1.5], [12.1, 4.4, 5.17], [11.63, 7.97, 4.9], [5.29, 0.17, 4.98], [7.22, 12.45, 9.68], [4.24, 7.7, 9.84], [5.1, 4.32, 1.26], [2.24, 0.19, 2.79], [9.2, 8.16, 11.05], [2.01, 3.69, 3.44], [8.02, 12.37, 5.95], [0.36, 10.64, 4.4], [11.17, 1.29, 0.88], [8.67, 0.11, 12.11], [2.18, 5.49, 8.06], [0.53, 11.99, 10.88], [4.2, 2.12, 9.51], [10.73, 0.94, 5.21], [0.82, 8.97, 1.24], [5.3, 2.21, 12.67], [1.22, 1.45, 11.44], [13.27, 3.77, 9.93], [8.58, 8.79, 3.69], [3.9, 13.3, 8.28], [11.13, 2.8, 6.61], [1.19, 6.22, 11.22], [13.25, 6.27, 7.85], [11.51, 8.87, 1.67], [12.47, 7.04, 12.82], [5.52, 2.49, 6.57], [3.95, 8.06, 6.18], [3.2, 13.25, 14.14], [14.33, 9.97, 9.9], [3.47, 7.56, 13.54], [1.69, 4.47, 14.38], [7.82, 2.89, 3.84], [6.09, 11.2, 2.66], [3.9, 11.71, 5.09], [0.26, 6.58, 4.74], [6.55, 8.54, 0.42], [11.33, 11.63, 10.79], [8.62, 5.61, 1.46], [11.48, 8.96, 8.35], [8.6, 7.51, 7.06], [3.88, 11.17, 11.41]], "Te": [[2.64, 10.34, 3.16], [10.43, 4.36, 0.17], [13.38, 10.67, 2.31], [12.09, 13.38, 6.05], [11.67, 9.31, 13.7], [5.95, 4.98, 7.33], [9.28, 12.65, 8.15], [11.26, 11.64, 4.13], [7.83, 2.45, 12.71], [0.72, 10.37, 13.57], [6.24, 10.27, 8.77]]}}, "density": {"method": "The volume that VASP's r²SCAN+rVV10 gave after the learned potential's quench.", "known_error": "It was about 4% under the measured density in 32 chalcogenide glasses and films.", "g_per_cm3": 4.58}, "thermal_conductivity": {"method": "Calculated by the harmonic theory of Allen and Feldman, in r²SCAN+rVV10 without spin, by our plane-wave PAW DFT code. That relaxed the cell's atoms again at its volume, to 0.003 eV/Å, and found its force constants by perturbation theory, at 300 eV and Γ. They were interpolated to 4×4×4 wavevectors, with the long-ranged forces of the Born charges. A mode's diffusivity sums its couplings to the others by the heat flux, and we gave that sum's delta function a Gaussian's standard deviation of 0.35 meV, which is four spacings of the lower half of the modes. The modes have Bose–Einstein statistics, and the structure is frozen at every temperature. Anharmonicity, the long free paths of sound waves, any electrons' heat and a film's interfaces are left out.", "known_error": "It usually reads low, and it failed its check on changes. For about 35 chalcogenide glasses and films at room temperature, it gave a median of about 0.75 of the measured value, and 0.6 to 1.15 for eight in ten. Most bulk selenides read about 0.7, as did Ge₂Sb₂Te₅, the best-measured film, while one laboratory's films and two Te-rich glasses mostly read high. It followed the changes among bulk Ge–Ga–Se glasses, but among like tellurides it did worse than assuming none. Other temperatures are unchecked, and many such glasses soften or crystallise below 600 K.", "cautions": ["Some of these results are doubtful; see the notes after them."], "at_300_k_w_per_m_k": 0.144, "along_x_y_and_z_at_300_k_w_per_m_k": [0.138, 0.155, 0.138], "by_temperature_w_per_m_k": {"100 K": 0.131, "150 K": 0.138, "200 K": 0.141, "250 K": 0.143, "300 K": 0.144, "400 K": 0.145, "500 K": 0.145, "600 K": 0.145}, "notes_on_the_results": {"cautions": ["In this cell, some interpolated modes away from Γ are imaginary, and are left out."]}}, "dielectric_response": {"method": "Perturbation theory in r²SCAN+rVV10 by our DFT code, on one shifted k-point, with the ions' part from the harmonic modes at Γ. One soft mode can dominate that part in a cell.", "known_error": "These weren't checked against measurements, and defect levels in a quenched cell's gap can inflate them. In 99 chalcogenide cells the electronic constant was a median 6% above that of a method in VASP, and the static one 9%. In this cell, the program warned that the k-points may be too few for this response.", "electronic_dielectric_constant": 9.49, "static_dielectric_constant": 17.0, "mean_born_charges_e": {"As": 1.94, "Se": -1.22, "Te": 0.92}}, "run_times": ["r²SCAN+rVV10 relaxation, perturbation theory with a field and Allen–Feldman sums in our DFT code (102 atoms): 871 s on 16 vCPUs (AMD EPYC)."]}